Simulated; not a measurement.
{"formula": "Bi3InMo2O12", "space_group": "C2/c", "property": "point defect", "of": {"defect": "Pb on Bi's site", "site": ["Bi", "4e", 0, 0.1601, 0.25]}, "method": {"name": "DD-RSH-CAM supercell at one k-point, with the atoms held where r²SCAN left them after a search in PBEsol, and corrected for its size", "program": "VASP 6.6.1, with our DFT code for the band gap and the permittivities, and pydefect 0.10.1 for the correction", "known_error": "Four deep acceptors' levels were 0.4 to 1.2 eV deeper than measured."}, "notes": ["Spin–orbit coupling is left out, and could move a level in the 6p shell of Pb by half an eV or more, though hardly one in its 6s shell.", "Only the nearest neighbours are listed, so longer bonds may be left out.", "The remaining notes are on the crystal's structure and ground state.", "With spin–orbit coupling a gap in r²SCAN is usually too narrow, so it needn't be nearer the real one than the gap without."], "caution": "Some of these results are doubtful; see the notes after them.", "values": {"host_band_gap_eV": 4.71, "stable_charges": [1, 0, -1], "transition_levels": [{"charges": "+1/0", "above_valence_band_eV": 1.09, "below_conduction_band_eV": 3.62}, {"charges": "0/-1", "above_valence_band_eV": 1.21, "below_conduction_band_eV": 3.5}]}, "structure": {"cell": {"a": 17.058, "b": 11.62, "c": 5.37, "beta": 104.87}, "sites": [["Bi", "4e", 0, 0.1601, 0.25], ["Bi", "8f", 0.1563, 0.3822, 0.4352], ["In", "4e", 0, 0.5937, 0.25], ["Mo", "8f", 0.1683, 0.1276, 0.9274], ["O", "8f", 0.0516, 0.2921, 0.5255], ["O", "8f", 0.0854, 0.477, 0.0869], ["O", "8f", 0.0957, 0.0428, 0.7197], ["O", "8f", 0.1159, 0.2146, 0.118], ["O", "8f", 0.2163, 0.2126, 0.7381], ["O", "8f", 0.2466, 0.045, 0.1326]], "relaxed_in": "r²SCAN", "starting_structure": "a guess, made by putting other elements into another crystal's structure, and relaxing or resizing it with learned potentials"}, "ground_state": {"method": "r²SCAN", "program": "our DFT code", "energy_above_hull_meV_per_atom": 0, "magnetic_order": "none"}, "notes_on_the_results": {"notes": ["Charges from +1 to −1 were calculated, in a supercell of 72 atoms whose images lie 10.6 Å apart. There, at one mean-value k-point, away from Γ, VASP relaxed ten defect structures with PBEsol, and then, with r²SCAN, the best at each charge that the defect held. A relaxation stops, often at its first step in the second functional, once it is predicted to gain under 4 meV more in the first or 8 meV in the second, and that gain is counted. One that runs out of steps may have up to 50 meV left. The size correction (after Kumagai and Oba) uses a static permittivity of 21 to 27 by axis. Of two sites it is on the one that is lowest at a charge of −1, by 0.15 eV in PBEsol. Its other charges were started only there, and on another site its levels may differ.", "VASP then ran DD-RSH-CAM on four of the defect's structures and on the perfect cell, with the atoms held. Those are the states that were stable in r²SCAN or might become so, and the hybrid hasn't tested any other charge. The valence-band top is the perfect cell's highest level, moved by r²SCAN's step from its k-point to the true top, and the gap of 4.7 eV is DD-RSH-CAM's by our DFT code. These values leave out spin–orbit coupling, which narrows the ground state's gap by 0.15 eV. DD-RSH-CAM's share of exact exchange falls from 100% at short range to 20% at long range, which is the inverse of the crystal's electronic permittivity, and is half way between at 0.4 Å. Where a band edge is made of d levels whose shell isn't full, DD-RSH-CAM's gap can be far too wide: by 1 to 3 eV in the monoxides from MnO to NiO (Liu et al., 2020, J. Phys.: Condens. Matter 32, 015502). In our tests it is 0.7 eV too wide in TiO₂, whose shell is empty, and in LiCoO₂, whose cobalt has no moment, it is 6.5 eV where HSE06 gives 4.2.", "As the Fermi level rises through the gap, the defect's charge goes from +1 to 0, then −1. (+1/0) lies 1.09 eV above the valence-band top and 3.62 eV below the conduction-band bottom. (0/−1) lies 1.21 eV above the valence-band top and 3.50 eV below the conduction-band bottom.", "Counting from the valence-band top, the study from r²SCAN's energies, in HSE06's gap of 4.0 eV, has (+1/0) at 0.85 eV; (0/−1) at 0.93 eV. That puts (+1/0) 3.11 eV and (0/−1) 3.02 eV below HSE06's conduction-band bottom. That study's energy at a charge of 0 isn't plain r²SCAN's, whose self-interaction tends to spread a carrier. The trapped hole's energy is taken from its orbital, as calculated in the same structure without that carrier.", "At a charge of −1, it has 4 O at 2.32 to 2.51 Å, where Bi had 4 O at 2.16 to 2.35 Å. At a charge of 0, with one unpaired electron and 65% of the atoms' spin on one Pb and two O, it has 4 O at 2.22 to 2.39 Å, where Bi had 4 O at 2.16 to 2.35 Å. At a charge of +1, it has 7 O at 2.19 to 2.57 Å, where Bi had 4 O at 2.16 to 2.35 Å.", "At a charge of +1, DD-RSH-CAM leaves a force of 1.1 eV/Å, net of any in the perfect cell, on an atom, so that state might gain up to some tenths of an eV by relaxing. With self-interaction taken out, the study in r²SCAN traps a hole 0.93 eV from the valence-band top, at a charge of 0. Methods can differ by half an eV or more on such a carrier, even on one structure.", "The charge 0 is stable by only 0.06 eV, which is within this method's error, so it may not be stable at all.", "The remaining notes are on the crystal's structure and ground state.", "The ground state's band edges weren't searched for again with spin–orbit coupling, so its gap with that may be too wide.", "Without spin–orbit coupling, a wide gap in r²SCAN of an oxide of Bi is typically within about 10% of the measured edge of absorption."]}, "run_times": {"this_property": ["Our DFT code, r²SCAN DFPT permittivity and Born charges with their ground state (36 atoms, 24 k-points, further k-points of its own for the field's response): 33 s on 16 vCPUs (AMD EPYC).", "Our DFT code, RPA@r²SCAN dielectric matrix at one q-point with its ground state (36 atoms, 2 k-points, 2,146 empty bands, 100 eV screening cutoff): 75 s on 16 vCPUs (AMD EPYC).", "Our DFT code, DD-RSH-CAM single point (36 atoms, 12 k-points): 90 s on 16 vCPUs (AMD EPYC).", "Our DFT code, DD-RSH-CAM's screened stand-in single point with band energies (36 atoms, 12 k-points, bands at 4 k-points): 2.8 min on 16 vCPUs (AMD EPYC).", "Our DFT code, r²SCAN single point (36 atoms, 24 k-points): 15 s on 4 vCPUs (AMD EPYC).", "Our DFT code, r²SCAN single point (36 atoms, 105 k-points): 13 s on 16 vCPUs (AMD EPYC).", "Our DFT code, HSE06 single point with band energies (36 atoms, 12 k-points, bands at 4 k-points): 4.5 min on 16 vCPUs (Intel Xeon).", "Our DFT code, r²SCAN single point with band energies (36 atoms, 45 k-points, bands at 4 k-points): 21 s on 16 vCPUs (Intel Xeon).", "Our DFT code, r²SCAN DFPT Γ-point phonons, permittivity and Born charges with their ground state (36 atoms, 24 k-points, further k-points of its own for the field's response): 4.0 min on 16 vCPUs (Intel Xeon).", "pydefect, finite-size charge corrections, 20 runs: 2 to 3 s each on 4 vCPUs, summing to 44 s.", "Its runs, timed or not, include those on the perfect crystal, and the semilocal search for the defect's structures."]}}